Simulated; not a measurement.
{"formula": "Rb2YbCdAs2", "space_group": "P-4m2", "property": "relaxed structure and formation energy", "method": {"name": "r²SCAN+rVV10", "program": "dft", "known_error": "On compounds with a large volume per atom in our tests, it missed measured formation enthalpies by 0.06 eV per atom and volumes by 1.7% on average. Its competing phases and elements may have used any of our builds. Put on one zero, their energies agreed within 0.13 meV per atom in nine of ten, but about one magnetic run in fifty ended in another state."}, "notes": ["A learned potential took the relaxation's first steps, and DFT finished it. No distortion of lower symmetry was looked for, except any that an order of spins or orbitals brings, so the crystal may be unstable against one.", "The hull is built from a list of measured and predicted phases of these elements, in the same method. Most of those were relaxed by a learned potential and then loosely by DFT, which in a few left the potential's cell as it was.", "The formation energy is relative to bcc Rb, fcc Yb, hcp Cd and grey As.", "Our list of phases has no other structure of this formula, so none was compared.", "r²SCAN binds trivalent Yb too weakly, by about 0.6 eV for each Yb atom beyond its usual error, and divalent YbCl₂ by 0.4, in our tests against measurement.", "With spin–orbit coupling a gap in r²SCAN+rVV10 is usually too narrow, so it needn't be nearer the real one than the gap without."], "caution": "Some of these results are doubtful; see the notes after them.", "structure": {"cell": {"a": 4.741, "c": 8.159}, "sites": [["Rb", "2g", 0, 0.5, 0.3614], ["Yb", "1a", 0, 0, 0], ["Cd", "1b", 0.5, 0.5, 0], ["As", "2g", 0, 0.5, 0.8064]], "relaxed_in": "r²SCAN+rVV10", "before_relaxation": {"source": "a calculated one from the Open Quantum Materials Database", "space_group": "P-4m2", "cell": {"a": 4.82, "c": 8.221}, "sites": [["Rb", "2g", 0, 0.5, 0.3574], ["Yb", "1a", 0, 0, 0], ["Cd", "1b", 0.5, 0.5, 0], ["As", "2g", 0, 0.5, 0.804]]}}, "values": {"formation_energy_eV_per_atom": -0.852, "energy_above_hull_meV_per_atom": 0, "cohesive_energy_eV_per_atom": 2.74, "band_gap_eV": 0.14, "gap_is_direct": false, "least_direct_gap_eV": 0.19, "density_g_per_cm3": 5.49, "volume_Å3_per_atom": 30.57, "magnetic_order": "none", "formation_energy_with_spin_orbit_eV_per_atom": -0.847, "band_gap_with_spin_orbit_eV": 0.0, "states_at_fermi_level_with_spin_orbit_per_eV_per_atom": null, "dimensions_of_bonding": 3, "is_polar": false, "nearest_neighbours_Å": {"Cd–As": 2.85, "Yb–As": 2.85, "Rb–As": 3.62}, "neighbours": {"Rb": "5 As (4 at 3.62 and 1 at 3.63 Å) [RbAs₅ square pyramid]", "Yb": "4 As at 2.85 Å and 4 Cd at 3.35 Å [YbAs₄ tetrahedron]", "Cd": "4 As at 2.85 Å and 4 Yb at 3.35 Å [CdAs₄ tetrahedron]", "As": "2 Yb at 2.85 Å, 2 Cd at 2.85 Å and 5 Rb (4 at 3.62 and 1 at 3.63 Å)"}, "shortest_distances_of_other_pairs_Å": {"Rb–Yb": 3.78, "Rb–Cd": 3.78}, "lowest_mixture_of_other_formulas": [{"formula": "Rb4CdAs2", "space_group": "R-3m", "share_of_atoms": 0.432, "formation_energy_eV_per_atom": -0.515, "structure_is_by_analogy": true}, {"formula": "Yb4As3", "space_group": "I-43d", "share_of_atoms": 0.292, "formation_energy_eV_per_atom": -1.538, "structure_is_from": "the Materials Project"}, {"formula": "RbCdAs", "space_group": "P4/nmm", "share_of_atoms": 0.255, "formation_energy_eV_per_atom": -0.542, "structure_is_by_analogy": true}, {"formula": "RbCd13", "space_group": "Fm-3c", "share_of_atoms": 0.022, "formation_energy_eV_per_atom": -0.086, "structure_is_from": "the Materials Project"}], "energy_above_that_mixture_meV_per_atom": -41}, "notes_on_the_results": {"notes": ["The values with spin–orbit coupling rest on a further run, with no atom moved. All the others leave it out. The states vary steeply with energy near the Fermi level, so their average can be far from the density at that level itself.", "With a gap as narrow as this crystal's, r²SCAN+rVV10 can put the wrong valley lowest, as it does in Ge.", "Through its 4 As, Yb shares edges with 4 Cd, and corners with 4 Yb (Yb–As–Yb 113°). Through its 4 As, Cd shares edges with 4 Yb, and corners with 4 Cd (Cd–As–Cd 113°). That count leaves out Rb.", "The relaxed crystal is itself among the listed phases, one from OQMD.", "No moments survive from a start with parallel spins.", "The band gap is indirect, from a point near k = (0.17, 0.17, 0.01) to Γ. The least direct gap lies at Γ. r²SCAN puts ytterbium's filled 4f states too high, so the real gap may be much wider than r²SCAN's. Here k is in the reciprocal axes of the conventional cell.", "With spin–orbit coupling any gap is at most 0.05 eV."]}, "run_times": {"relaxation_and_ground_state": ["The learned potential PET-MAD, first guess at the structure, which DFT may not use (6 atoms): 14 s on 4 vCPUs (AMD EPYC).", "r²SCAN+rVV10 single point, 6 runs (6 atoms): from 8 s (64 k-points, light settings) to 20 s (75 k-points, spin-polarised) on 4 vCPUs (Intel Xeon), summing to 80 s.", "r²SCAN+rVV10 relaxation (6 atoms, 100 k-points, 5 steps): 17 s on 4 vCPUs (Intel Xeon).", "r²SCAN+rVV10 single point with band energies, 2 runs (6 atoms, 128 k-points): 19 s (bands at 14 k-points) and 28 s (bands at 88 k-points) on 4 vCPUs (Intel Xeon).", "r²SCAN+rVV10+SOC single point with band energies (6 atoms, 64 k-points, bands at 12 k-points): 27 s on 4 vCPUs (Intel Xeon).", "r²SCAN+rVV10+SOC single point with density of states (6 atoms, 108 k-points, 864-point k-mesh for the density of states): 98 s on 16 vCPUs (Intel Xeon).", "Together these used 38 vCPU-minutes."]}}